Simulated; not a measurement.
{"formula": "FeNi", "space_group": "P-6m2", "property": "band gap", "method": {"name": "HSE06, without phonons or spin–orbit coupling", "program": "dft", "known_error": "In our tests HSE06 closed several narrow gaps, of up to 0.3 eV, and an optical one of 0.75 eV. A zero can also be false where the real crystal has a lower symmetry."}, "notes": ["The remaining notes are on the crystal's structure and ground state.", "r²SCAN puts the magnetic metals Cr, Fe and Co too low in energy beside many of their compounds, so one that has been made can seem unstable, most of all where that element is among its competing phases.", "r²SCAN can give a metal moments that are too large, or that the real one lacks, and can choose the wrong order."], "caution": "The crystal's structure or ground state is in some doubt; see the notes after the results.", "values": {"band_gap_eV": 0.0}, "structure": {"cell": {"a": 2.496, "c": 4.124}, "sites": [["Fe", "1a", 0, 0, 0], ["Ni", "1d", "1/3", "2/3", 0.5]], "relaxed_in": "r²SCAN", "starting_structure": "a calculated one from the Alexandria database"}, "ground_state": {"method": "r²SCAN", "program": "dft", "energy_above_hull_meV_per_atom": 122, "band_gap_eV": 0.0, "magnetic_order": "ferromagnetic"}, "notes_on_the_results": {"notes": ["Neither spin has a gap at the Fermi level in HSE06.", "The remaining notes are on the crystal's structure and ground state.", "The crystal lies 122 meV per atom above another structure of this formula, a measured one (COD 9010017) in space group P4/mmm."]}, "run_times": {"this_property": ["HSE06 single point with band energies (2 atoms, 847 k-points, bands at 12 k-points, spin-polarised): 33 s on 16 vCPUs (Intel Xeon).", "HSE06 single point (2 atoms, 847 k-points, spin-polarised): 49 s on 16 vCPUs (Intel Xeon).", "Together these used 22 vCPU-minutes."]}}